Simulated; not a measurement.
{"formula": "TaW5Mo6", "space_group": "Immm", "property": "electric field gradients and quadrupole couplings", "method": {"name": "r²SCAN", "program": "dft", "known_error": "In our tests on 74 crystals, 83 quadrupole couplings of various elements lay typically 10% from the measured ones, and within 25% four times in five, though small ones can be far off."}, "notes": ["Spin–orbit coupling is left out, which can move the gradients at and beside Ta and W. In our tests it moved some heavy elements' by next to nothing, and Bi's in Bi₂Se₃ by over half."], "caution": "Some of these results are doubtful; see the notes after them.", "values": {"sites": null}, "structure": {"cell": {"a": 4.482, "b": 6.334, "c": 13.441}, "sites": [["Ta", "2a", 0, 0, 0], ["W", "2d", 0.5, 0, 0.5], ["W", "4i", 0, 0, 0.3334], ["W", "4j", 0.5, 0, 0.1672], ["Mo", "4h", 0, 0.2476, 0.5], ["Mo", "8l", 0, 0.2511, 0.1678]], "relaxed_in": "r²SCAN", "starting_structure": "a calculated one from the Alexandria database"}, "ground_state": {"method": "r²SCAN", "program": "dft", "energy_above_hull_meV_per_atom": 0, "magnetic_order": "none"}, "notes_on_the_results": {"notes": ["The gradients are for atoms at rest. Vzz is the tensor's principal value of largest size, in 10²¹ V/m², and η its asymmetry. C_Q is the size of eQVzz/h, for ⁹⁵Mo, which has spin 5/2 and Q = −22 mb (Stone, IAEA, INDC(NDS)-0833, 2021). A site's number counts its element's sites in the structure's order. None is given as a value, since a gradient at Mo didn't settle.", "At Mo1, Vzz = +0.87 along a and η = 0.09, so ⁹⁵Mo has C_Q = 0.460 MHz and its highest NQR line at 0.138 MHz. A coarser mesh of k-points changes it by 23%.", "The gradient at Mo2 didn't settle, since its Vzz of about +0.64 changes by 0.17 on a coarser mesh of k-points.", "By Löwdin's projections, Mo1's d orbitals hold 5.34 electrons, and dxy + dx²−y² − (dxz + dyz)/2 − dz² is −0.04, with z along the axis of Vzz. These counts move charge from anions to cations, so they compare only between sites with like neighbours, and to about 0.03 electron. A positive imbalance makes Vzz more positive, but uneven p orbitals, which aren't counted, often outweigh it.", "Vzz at other sites: Ta +0.55, W1 −4.66, W2 +0.49 (with η = 0.92, so of unsure sign), W3 +2.15. Vzz at Ta and W2 is unsure, since it changes much with the k-points.", "At another element's site that isn't called unsure, a coarser mesh of k-points may change the gradient by up to a quarter, or by 0.04 × 10²¹ V/m² where it is small."]}, "run_times": {"this_property": ["r²SCAN single point with electric field gradients, 2 runs (12 atoms): 11 s (480 k-points) and 16 s (960 k-points) on 16 vCPUs (AMD EPYC).", "r²SCAN single point (12 atoms, 480 k-points): 13 s on 16 vCPUs (AMD EPYC).", "Together these used 11 vCPU-minutes."]}}